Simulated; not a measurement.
{"material": "amorphous SiO₂/largely crystalline HfO₂ with an oxide layer of 75% Sc and 25% C", "family": "dipole layers between amorphous silica and largely crystalline hafnia", "design": {"dopant": "Sc", "codopant": "C", "share": 25}, "added_cations_1e14_per_cm2": {"C": 1.81, "Sc": 5.44}, "method": "Learned potentials made this structure. NEP89 quenched the two films, and PET-MAD relaxed them, and then, with every mass set to 25 u, melted the middle of the stack at 5000 K, held it at 3200 K for 4.5 ps, cooled it to 1400 K in 9 ps and then to 100 K, and relaxed it. r²SCAN at 500 eV (PAW, Γ point, dipole correction) then relaxed it for up to 12 steps, towards 0.12 eV/Å. Atoms tagged 0 stayed where the potentials put them, and those tagged 2 moved as one body. The undoped stacks' and crystalline oxides' values were calculated beforehand in the DFT code, with the same PAW files. A threshold shift is the vacuum step of a blank, which is the same stack with a layer of HfO₂, less this stack's. In trials with C alone, no chain of bonds joined the silica to the hafnia in 12 of 16 cells. The shift of such a cell is that of two separate faces with the oxide between them, and not of a bonded gate stack. About half of the carbon was free CO₂.", "check_against_measurements": "This method missed its check: for six elements, differences between mean shifts were 0.32 V off, where 0.25 was allowed and predicting no change gives 0.44. That supports a large change's direction, and not its size. The other quantities are unchecked. No measured shift was compared for C. Measured with Sc alone, in other stacks: −0.05 V for a whole film of its oxide, with fixed charge taken out (Adachi et al., ECS Transactions 11(4), 157, 2007).", "limits": "There is no silicon channel, gate metal or fixed charge, and the layer was put at the interface by hand. The potentials have no explicit long-range electrostatics. PET-MAD's energies favour large dipoles more than r²SCAN's do, so it probably exaggerates differences between layers. The slab's free faces can set its gap. The melt's height is fixed by an assumed volume for each oxide, which the added thickness mostly repeats.", "note": "This is one small glass. Its step scatters from glass to glass by 0.6 to 1.2 V, depending on the layer, so only the mean of many is a prediction. A state's shares are as the DFT code divides it among the atoms, and another division would give other shares.", "zero_of_the_shifts": "The blank only adds HfO₂ to HfO₂, which should shift nothing, yet its vacuum step lies 0.26 ± 0.05 V from that of the stack with no layer, for an unknown cause. So the zero of these shifts is unsure by about that much, and those from the blank were mostly more negative than the measured ones. This layer's mean shift is negative from the blank and positive from the stack with no layer, so the calculation doesn't show which way it moves a threshold.", "threshold_shift_of_all_cells_V": {"mean": -0.112, "standard_error": 0.085, "cells": 128, "mean_from_the_stack_with_no_layer": 0.152}, "r2SCAN": {"vacuum_step_hafnia_less_silica_eV": -1.407, "slab_gap_eV": 4.082, "highest_filled_state_shares": {"O": 0.93, "Si": 0.0, "Hf": 0.03, "Sc": 0.04, "C": 0.0}, "lowest_empty_state_shares": {"O": 0.4, "Si": 0.0, "Hf": 0.6, "Sc": 0.0, "C": 0.0}, "threshold_shift_V": -0.164, "largest_force_left_eV_per_angstrom": 0.068, "dopants": {"C": {"effective_coordination_number": 2.49, "oxygen_bond_angstrom": 1.221, "share_of_its_oxygens_on_Si": 0.0, "share_of_its_oxygens_on_Hf": 0.2}, "Sc": {"effective_coordination_number": 4.85, "oxygen_bond_angstrom": 2.085, "share_of_its_oxygens_on_Si": 0.4, "share_of_its_oxygens_on_Hf": 0.45}}, "Si_O_Si_bridges": 43, "oxygens_on_one_Si": 10, "O_O_bonds": 0}, "structure_from_the_learned_potentials": {"cell_angstrom": [10.5, 10.5, 29.0], "elements": "O Si Si O O Si Si O O Si O O O O O O Si Si O O O O O Si O O O O O Si O O Si Si Si O O O O O Si O Si O O Si O Si O O O O O O Si Si Si O Si O Si O O O O O Si Si Si O O O O O O O Hf O O Hf Hf O Hf O Hf O O Hf O O O Hf O O Hf O Hf O O Hf O O O O Hf O O O Hf Hf O O O Hf O Hf O Hf O O O Hf O Hf O Hf O O O Hf O O Hf O O Hf O Hf O O O Hf O O O Sc O O Sc Sc C O O O C O O O Sc O Sc O O Sc O", "tags": "011101101001001000001100111100000101100011010011010001100011010011011000122121121211212112122221111211222212211222212111211221121211122122112122111111111111111111111", "positions_angstrom": [[3.617, 1.126, 7.374], [1.597, 0.932, 10.703], [9.441, 0.971, 12.071], [8.806, 1.236, 10.542], [2.63, 7.328, 5.547], [6.827, 4.754, 10.896], [1.828, 0.665, 15.464], [6.095, 4.151, 5.784], [2.058, 7.662, 12.451], [1.507, 3.139, 6.17], [9.418, 0.23, 6.001], [1.902, 8.196, 9.966], [2.141, 4.634, 5.931], [0.182, 6.115, 5.993], [6.182, 3.386, 10.235], [10.441, 2.784, 5.838], [6.279, 2.517, 5.975], [1.749, 6.162, 6.323], [7.219, 9.412, 6.853], [8.988, 1.961, 7.924], [2.412, 10.195, 11.416], [0.545, 1.397, 11.887], [2.459, 2.173, 5.273], [8.832, 9.543, 6.954], [5.481, 0.604, 9.974], [4.327, 8.325, 11.045], [7.442, 7.936, 13.035], [1.091, 6.294, 16.073], [9.32, 8.074, 6.558], [2.61, 7.685, 8.643], [4.846, 8.746, 6.314], [6.202, 2.205, 7.573], [6.778, 5.261, 6.775], [8.828, 8.304, 12.339], [9.443, 6.507, 6.929], [0.61, 0.766, 9.423], [2.706, 10.224, 16.483], [1.699, 2.822, 7.765], [9.465, 6.393, 8.561], [7.808, 2.2, 5.523], [0.754, 6.602, 12.527], [5.956, 6.198, 10.681], [3.26, 8.761, 6.091], [0.254, 6.062, 11.051], [5.09, 1.649, 5.258], [9.194, 1.832, 6.299], [2.777, 1.815, 9.964], [2.72, 8.612, 11.303], [9.324, 9.931, 8.452], [8.351, 5.089, 10.463], [3.969, 6.852, 8.957], [2.619, 8.9, 7.568], [6.53, 4.688, 8.275], [9.261, 9.864, 12.304], [3.818, 2.667, 15.191], [3.077, 2.262, 8.401], [6.088, 8.315, 7.22], [6.265, 6.781, 6.73], [9.377, 6.324, 10.183], [10.024, 7.492, 13.172], [3.602, 1.123, 5.743], [6.77, 8.023, 18.096], [8.343, 5.433, 6.43], [1.749, 6.509, 7.931], [8.771, 1.709, 13.365], [8.817, 7.722, 10.796], [5.746, 3.326, 8.652], [9.521, 0.905, 9.103], [5.144, 7.416, 9.933], [5.972, 8.356, 8.853], [3.092, 10.142, 5.24], [4.138, 3.494, 8.501], [6.736, 9.7, 20.136], [0.266, 7.962, 21.736], [0.315, 9.713, 23.691], [9.454, 9.749, 19.643], [1.681, 9.711, 22.216], [8.091, 2.444, 15.991], [9.228, 6.178, 19.895], [6.929, 2.704, 22.235], [0.062, 7.918, 19.633], [5.518, 0.959, 21.746], [8.089, 2.734, 18.027], [4.31, 2.497, 19.628], [9.521, 4.455, 23.327], [3.801, 2.45, 16.812], [8.373, 9.709, 23.756], [0.039, 4.483, 19.547], [7.233, 5.113, 14.996], [8.041, 4.454, 21.948], [9.212, 4.531, 17.932], [6.929, 6.205, 22.234], [3.116, 9.709, 23.75], [8.375, 6.208, 23.756], [1.68, 2.71, 22.213], [6.71, 4.427, 18.058], [5.434, 8.13, 19.58], [9.456, 1.025, 17.79], [1.365, 4.329, 17.801], [6.933, 9.706, 22.23], [1.446, 9.573, 20.087], [4.386, 10.026, 19.229], [5.559, 2.704, 23.707], [5.514, 4.454, 21.748], [1.679, 6.211, 22.216], [2.795, 7.961, 21.932], [5.318, 2.811, 14.61], [8.044, 7.956, 21.943], [9.519, 7.957, 23.326], [5.438, 4.32, 19.604], [6.394, 6.219, 19.97], [5.515, 7.95, 21.747], [8.374, 2.704, 23.76], [9.522, 0.958, 23.325], [5.56, 6.203, 23.707], [2.638, 9.614, 18.339], [0.264, 4.46, 21.735], [5.673, 0.986, 19.66], [9.435, 2.7, 19.666], [2.986, 1.387, 14.541], [0.317, 2.71, 23.692], [2.748, 2.894, 18.411], [6.801, 2.737, 20.062], [4.262, 4.458, 23.328], [5.559, 9.707, 23.697], [2.5, 6.274, 17.778], [1.322, 6.217, 19.918], [2.798, 0.959, 21.93], [2.864, 4.021, 15.0], [4.263, 7.957, 23.328], [3.715, 4.824, 18.766], [8.8, 9.556, 16.195], [0.104, 1.013, 19.578], [2.794, 4.463, 21.932], [0.315, 6.208, 23.693], [8.142, 9.706, 18.075], [0.269, 0.964, 21.734], [4.264, 0.957, 23.327], [1.789, 1.034, 18.481], [1.42, 2.895, 20.106], [8.046, 0.957, 21.94], [7.957, 6.175, 18.324], [3.117, 2.71, 23.743], [3.117, 6.212, 23.748], [9.381, 4.657, 14.918], [3.051, 6.061, 14.573], [3.731, 6.482, 16.356], [6.89, 0.911, 18.079], [10.327, 8.024, 16.175], [7.212, 3.043, 14.214], [8.454, 5.412, 15.327], [0.838, 2.009, 15.823], [5.882, 0.786, 12.25], [1.246, 5.476, 13.547], [5.68, 0.7, 11.113], [8.631, 6.454, 16.062], [4.55, 6.487, 13.512], [6.833, 4.502, 12.498], [6.376, 6.32, 13.404], [0.616, 10.119, 15.072], [0.866, 4.298, 15.542], [1.243, 8.134, 17.868], [3.642, 7.706, 18.825], [9.518, 0.918, 15.611], [9.299, 7.799, 17.994]]}, "structure_after_r2SCAN": {"cell_angstrom": [10.5, 10.5, 29.0], "elements": "O Si Si O O Si Si O O Si O O O O O O Si Si O O O O O Si O O O O O Si O O Si Si Si O O O O O Si O Si O O Si O Si O O O O O O Si Si Si O Si O Si O O O O O Si Si Si O O O O O O O Hf O O Hf Hf O Hf O Hf O O Hf O O O Hf O O Hf O Hf O O Hf O O O O Hf O O O Hf Hf O O O Hf O Hf O Hf O O O Hf O Hf O Hf O O O Hf O O Hf O O Hf O Hf O O O Hf O O O Sc O O Sc Sc C O O O C O O O Sc O Sc O O Sc O", "tags": "011101101001001000001100111100000101100011010011010001100011010011011000122121121211212112122221111211222212211222212111211221121211122122112122111111111111111111111", "positions_angstrom": [[3.617, 1.126, 7.374], [1.622, 0.96, 10.68], [9.49, 1.055, 11.978], [8.831, 1.315, 10.479], [2.63, 7.328, 5.547], [6.853, 4.8, 10.814], [1.887, 0.997, 15.018], [6.095, 4.151, 5.784], [2.081, 7.713, 12.444], [1.507, 3.139, 6.17], [9.418, 0.23, 6.001], [1.914, 8.216, 9.965], [2.141, 4.634, 5.931], [0.182, 6.115, 5.993], [6.192, 3.406, 10.229], [10.441, 2.784, 5.838], [6.279, 2.517, 5.975], [1.749, 6.162, 6.323], [7.219, 9.412, 6.853], [8.988, 1.961, 7.924], [2.417, 10.229, 11.414], [0.583, 1.488, 11.829], [2.459, 2.173, 5.273], [8.832, 9.543, 6.954], [5.532, 0.634, 9.978], [4.341, 8.385, 11.005], [7.45, 8.114, 12.971], [1.185, 6.632, 15.684], [9.32, 8.074, 6.558], [2.61, 7.685, 8.643], [4.846, 8.746, 6.314], [6.202, 2.205, 7.573], [6.778, 5.261, 6.775], [8.832, 8.413, 12.257], [9.443, 6.507, 6.929], [0.639, 0.744, 9.402], [2.772, 10.552, 16.02], [1.699, 2.822, 7.765], [9.465, 6.393, 8.561], [7.808, 2.2, 5.523], [0.74, 6.684, 12.423], [6.003, 6.244, 10.622], [3.26, 8.761, 6.091], [0.267, 6.155, 10.959], [5.09, 1.649, 5.258], [9.194, 1.832, 6.299], [2.803, 1.826, 9.955], [2.746, 8.661, 11.28], [9.324, 9.931, 8.452], [8.384, 5.092, 10.398], [3.969, 6.852, 8.957], [2.619, 8.9, 7.568], [6.53, 4.688, 8.275], [9.316, 9.949, 12.185], [3.891, 2.95, 14.858], [3.077, 2.262, 8.401], [6.088, 8.315, 7.22], [6.265, 6.781, 6.73], [9.363, 6.36, 10.153], [10.049, 7.612, 13.087], [3.602, 1.123, 5.743], [6.868, 8.382, 17.658], [8.343, 5.433, 6.43], [1.749, 6.509, 7.931], [8.818, 1.842, 13.222], [8.784, 7.755, 10.752], [5.746, 3.326, 8.652], [9.552, 0.91, 9.075], [5.14, 7.439, 9.917], [5.972, 8.356, 8.853], [3.092, 10.142, 5.24], [4.138, 3.494, 8.501], [6.839, 10.075, 19.688], [0.379, 8.342, 21.285], [0.428, 10.094, 23.239], [9.564, 10.088, 19.247], [1.794, 10.092, 21.764], [8.202, 2.768, 15.694], [9.348, 6.547, 19.471], [7.042, 3.085, 21.783], [0.177, 8.283, 19.19], [5.631, 1.34, 21.294], [8.193, 3.09, 17.702], [4.416, 2.885, 19.223], [9.634, 4.836, 22.875], [3.933, 2.637, 16.459], [8.486, 10.089, 23.305], [0.157, 4.847, 19.117], [7.259, 5.367, 14.829], [8.154, 4.835, 21.496], [9.324, 4.881, 17.532], [7.042, 6.586, 21.783], [3.229, 10.09, 23.299], [8.488, 6.589, 23.305], [1.793, 3.091, 21.762], [6.822, 4.788, 17.647], [5.534, 8.506, 19.126], [9.558, 1.353, 17.42], [1.462, 4.668, 17.391], [7.046, 10.087, 21.778], [1.568, 9.956, 19.64], [4.521, 10.391, 18.697], [5.672, 3.085, 23.255], [5.627, 4.835, 21.296], [1.792, 6.592, 21.764], [2.908, 8.342, 21.48], [5.377, 3.081, 14.271], [8.157, 8.337, 21.491], [9.632, 8.338, 22.874], [5.538, 4.701, 19.162], [6.504, 6.596, 19.53], [5.628, 8.331, 21.296], [8.487, 3.085, 23.308], [9.634, 1.339, 22.874], [5.673, 6.584, 23.255], [2.74, 9.978, 17.877], [0.377, 4.84, 21.283], [5.756, 1.353, 19.207], [9.569, 3.06, 19.279], [3.039, 1.74, 14.11], [0.43, 3.091, 23.24], [2.862, 3.252, 17.99], [6.916, 3.103, 19.61], [4.375, 4.839, 22.877], [5.672, 10.088, 23.246], [2.603, 6.641, 17.356], [1.45, 6.584, 19.475], [2.911, 1.34, 21.478], [2.96, 4.32, 14.79], [4.376, 8.338, 22.877], [3.833, 5.182, 18.29], [8.89, 9.892, 15.803], [0.227, 1.355, 19.144], [2.907, 4.844, 21.481], [0.428, 6.589, 23.241], [8.24, 10.057, 17.686], [0.382, 1.345, 21.283], [4.377, 1.338, 22.875], [1.896, 1.392, 18.038], [1.549, 3.256, 19.67], [8.159, 1.338, 21.488], [8.06, 6.541, 17.907], [3.23, 3.09, 23.291], [3.23, 6.592, 23.296], [9.403, 4.95, 14.565], [3.064, 6.331, 14.233], [3.839, 6.875, 15.938], [6.999, 1.266, 17.666], [10.399, 8.331, 15.753], [7.278, 3.276, 13.992], [8.498, 5.695, 15.026], [0.912, 2.339, 15.425], [6.079, 0.867, 12.223], [1.24, 5.485, 13.33], [5.803, 0.757, 11.102], [8.713, 6.772, 15.705], [4.553, 6.544, 13.107], [6.909, 4.637, 12.41], [6.37, 6.476, 13.232], [0.678, 10.461, 14.622], [0.904, 4.547, 15.218], [1.335, 8.507, 17.426], [3.734, 8.074, 18.403], [9.587, 1.239, 15.248], [9.397, 8.159, 17.581]]}, "run_times": ["melt and quench of 2 cells with the learned potential PET-MAD, 64 runs (165 atoms): 2,082 to 5,912 s each on 4 vCPUs (AMD EPYC, Intel Xeon).", "r²SCAN relaxation, 128 runs (165 atoms): 123 to 1,053 s each on 16 vCPUs (AMD EPYC, Intel Xeon).", "HSE06 single point, 4 runs (165 atoms): 531 to 640 s each on 16 vCPUs (AMD EPYC, Intel Xeon)."]}